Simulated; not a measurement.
{"fragment": "CH3C(O)CHC(CH2)O", "formula": "C5H6O2", "face": "η₂-CuAl(001)", "about": "Part of a network of reactions for the thermal atomic layer deposition of CuAl on itself. The slab was cut from the crystal at rev-vdW-DF2's lattice (a = 12.064, b = 4.085, c = 6.914 Å), and is 11.3 Å thick, with its lowest 70% of atoms held and Al and Cu outermost. That cell is monoclinic, with β = 124.9°. In rev-vdW-DF2 it had the lowest surface energy of 43 endings of 6 low-index faces that aren't polar, each in its smallest cell, at chemical potentials midway between those of the film's equilibria with its two neighbouring solids. In rev-vdW-DF2's tests of this slab with Cl, CO and an adatom, a finer k-mesh than the energies' moved an energy of adsorption by up to 0.02 eV (1.6%), a wider cell (where the site was the same) by 0.01 eV (1.1%), and more held layers by 0.05 eV (3.6%), where the percentages are of those energies' mean size. The film is taken to be this form of the crystal, though it may grow in another, or be amorphous.", "method": "Plane-wave PAW DFT. rev-vdW-DF2 made the structures and vibrations, from starts that learned potentials proposed, and r²SCAN+rVV10, optB88-vdW and RPBE are single points on those structures. optB88-vdW is close kin to rev-vdW-DF2, so their agreement shows little, and RPBE has no dispersion, so it binds large fragments too weakly. A star marks what is adsorbed. Each fragment is alone in its cell on a clean face, where a film that grows is crowded and rough. Energies are electronic, with no zero-point energy unless they say so. The slab is Al60Cu55, with its lowest 80 atoms held, in a cell of 1.23 nm² by 30 Å, with a dipole correction. Its k-mesh is 2×2 shifted for structures and 3×3 shifted for energies, which are extrapolated from a Gaussian smearing of 0.2 eV. Each energy had a search for lower electronic states. rev-vdW-DF2's also tested for a magnet, and the other methods have spin only where it found one. Free molecules and solids were relaxed in rev-vdW-DF2 too, in cells and meshes of their own, and each method has one cutoff for them and the slab. Atoms count as bonded within 1.22 times the sum of their covalent radii plus 0.1 Å, and hollows of different stacking aren't told apart. Wavenumbers are with the slab held still, so by the reduced mass the stretch of a bond to one of its atoms is too low, by up to about half where that atom is much the lighter.", "search": "The learned potential PET-MAD relaxed 112 starts, which were made by docking it at random sites. It then tried 96 changes to the lowest. Another learned potential relaxed 144 more starts. DFT relaxed 3 of the proposed structures.", "known_errors": ["Against 9 binding energies of H, O and small molecules on Ru, Rh and Ir, derived from measurements, the mean absolute error was 0.33 eV (29% of the mean size) in rev-vdW-DF2, 0.49 (43%) in r²SCAN+rVV10, 0.33 (29%) in optB88-vdW and 0.29 (25%) in RPBE. In rev-vdW-DF2, all of them were too strong. RPBE's error is mostly that of NH₃ and two alkanes, which it binds too weakly or not at all. In rev-vdW-DF2, 7 differences between them of over 0.2 eV (0.61 on average) were 25% off, and 100% had the right sign. So rev-vdW-DF2 missed our pass mark (0.2 eV and 25%, with differences under 50% off and 85% right in sign). Trends between faces are barely tested. No measured case had a halogen, a precursor or a large ligand, or was on Mo or a compound.", "A random 75 early fragments were searched again, about three times as hard and from another seed. In rev-vdW-DF2 that found a state over 0.1 eV lower (3% of a mean formation energy) in 6 of them, by at most 0.8 eV. The larger ones among them had had about 50 to 65 starts on PET-MAD, where later ones have 112."], "first_starts_that_became_something_else_on_PET-MAD": {"cyclo[C(O)CH(C(CH3)(O))CH2]*": 1}, "formation_energy_eV": {"reaction": "5 CH4(g) + 2 H2O(g) → CH3C(O)CHC(CH2)O* + 9 H2(g)", "rev-vdW-DF2": 2.71, "r²SCAN+rVV10": 3.28, "optB88-vdW": 2.36, "RPBE": 4.59, "range": "2.23 eV, 69% of their mean size (0.92 eV without RPBE)", "signs": "agree"}, "in_rev-vdW-DF2": {"bonded": "C to 1 Al; O to 1 Al (×2)", "bonds_to_the_slab_Å": {"C1–Al(s)": [2.11], "O5–Al(s)": [1.81], "O13–Al(s)": [1.8]}, "own_bonds_Å": {"C1–C4": 1.44, "C4–O5": 1.3, "C4–C6": 1.43, "C6–C8": 1.38, "C8–C9": 1.5, "C8–O13": 1.31}, "bader_charge_e": -1.73, "bader_charges_e": {"C1": -0.51, "C4": 0.7, "O5": -1.35, "C6": -0.05, "C8": 0.68, "C9": 0.02, "O13": -1.35}, "work_function_eV": {"clean": 4.09, "with_it": 3.82}, "largest_move_of_a_slab_atom_Å": 0.41, "poses_and_their_eV_above_it_on_the_structures_mesh": [["C to 1 Al; O to 1 Al (×2)", 0.0], ["C to 1 Al; O to 1 Al (×2)", 0.2], ["C to 1 Al (×2); O to 1 Al (×2)", 0.34]], "structure_Å": "C1 0.00 0.00 2.17; H2 -0.75 -0.40 2.86; H3 -0.05 1.09 2.05; C4 1.33 -0.52 2.36; O5 2.35 0.05 1.78; C6 1.54 -1.71 3.12; H7 0.79 -1.95 3.88; C8 2.60 -2.58 2.98; C9 2.85 -3.69 3.96; H10 3.88 -3.61 4.34; H11 2.14 -3.67 4.80; H12 2.78 -4.66 3.44; O13 3.44 -2.56 1.97; Al(s) -0.51 -0.72 0.25; Al(s) 2.72 0.77 0.17; Al(s) 3.03 -2.78 0.23"}, "run_times": ["a search for a fragment's poses with the learned potential PET-MAD (128 atoms): 1,001 s on 16 vCPUs (AMD EPYC).", "relaxations with a learned potential, and not DFT (128 atoms): 36 s on one shared H100.", "rev-vdW-DF2 relaxation of a slab, 4 runs (115 to 128 atoms): 109 to 202 s each on 16 vCPUs (AMD EPYC, Intel Xeon).", "rev-vdW-DF2 single point on a slab, with a search for lower electronic states, 3 runs (115 to 128 atoms): 36 to 521 s each on 16 vCPUs (AMD EPYC).", "r²SCAN+rVV10 single point on a slab, with a search for lower electronic states, 2 runs (115 to 128 atoms): 228 to 447 s each on 16 vCPUs (AMD EPYC).", "optB88-vdW single point on a slab, with a search for lower electronic states, 2 runs (115 to 128 atoms): 78 to 135 s each on 16 vCPUs (Intel Xeon).", "RPBE single point on a slab, with a search for lower electronic states, 2 runs (115 to 128 atoms): 64 to 85 s each on 16 vCPUs (AMD EPYC).", "rev-vdW-DF2 force constants of an adsorbate by finite differences in the DFT code, 3 runs (128 atoms): 721 to 1,222 s each on 16 vCPUs (AMD EPYC, Intel Xeon)."]}